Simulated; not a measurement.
{"formula": "Na3MgHP2O8", "space_group": "P-1", "property": "relaxed structure and formation energy", "method": {"name": "r²SCAN", "program": "dft", "known_error": "On oxides and halides in our tests, it missed measured formation enthalpies by 0.07 eV per atom and volumes by 1% on average. Its competing phases and elements may have used any of our builds. Put on one zero, their energies agreed within 0.13 meV per atom in nine of ten, but about one magnetic run in fifty ended in another state."}, "notes": ["The hull is built from a list of measured and predicted phases of these elements, in the same method. Most of those were relaxed by a learned potential and then loosely by DFT, which in a few left the potential's cell as it was.", "A label such as Na1 counts that element's sites, in the structure's order.", "The formation energy is relative to bcc Na, hcp Mg, H₂ molecules, black P (measured enthalpies usually start from red P or else from white P, which lies higher) and O₂ molecules.", "Our list of phases has no other structure of this formula, so none was compared.", "The gap in r²SCAN is typically 20 to 30% too narrow, by our tests."], "caution": "Some of these results are doubtful; see the notes after them.", "values": {"formation_energy_eV_per_atom": -2.432, "energy_above_hull_meV_per_atom": 0, "cohesive_energy_eV_per_atom": 4.88, "band_gap_eV": 5.84, "gap_is_direct": true, "least_direct_gap_eV": 5.84, "density_g_per_cm3": 2.92, "volume_Å3_per_atom": 10.79, "magnetic_order": "none", "dimensions_of_bonding": 3, "is_polar": false, "nearest_neighbours_Å": {"H–O": 1.2, "P–O": 1.52, "Mg–O": 2.03, "Na–O": 2.29}, "neighbours": {"Na1": "6 O (2 at 2.44, 2 at 2.45 and 2 at 2.47 Å) [NaO₆ octahedron, angles 72 to 108°; 2 more O at 3.20 Å]", "Na2": "8 O at 2.29 to 2.89 Å [2 more O at 3.25 to 3.31 Å]", "Mg": "6 O (2 at 2.03, 2 at 2.11 and 2 at 2.13 Å) [MgO₆ octahedron, angles 85 to 95°]", "H": "2 O at 1.20 Å (180° apart)", "P": "4 O at 1.52 to 1.57 Å", "O1": "1 P at 1.54 Å, 1 Mg at 2.11 Å and 3 Na (1 at 2.37, 1 at 2.44 and 1 at 2.78 Å)", "O2": "1 P at 1.52 Å, 1 Mg at 2.03 Å and 3 Na (1 at 2.29, 1 at 2.75 and 1 at 2.89 Å)", "O3": "1 H at 1.20 Å, 1 P at 1.57 Å and 2 Na at 2.31 and 2.47 Å", "O4": "1 P at 1.53 Å, 1 Mg at 2.13 Å and 3 Na (1 at 2.45, 1 at 2.55 and 1 at 2.65 Å)"}, "shortest_distances_of_other_pairs_Å": {"Na–P": 2.97, "Na–Mg": 3.14, "Na–Na": 3.44}, "lowest_mixture_of_other_formulas": [{"formula": "Na2HPO4", "space_group": "P2_1/c", "share_of_atoms": 0.533, "formation_energy_eV_per_atom": -2.173, "structure_is_from": "the Materials Project"}, {"formula": "NaMgPO4", "space_group": "P2_12_12_1", "share_of_atoms": 0.467, "formation_energy_eV_per_atom": -2.704, "structure_is_from": "the Materials Project"}], "energy_above_that_mixture_meV_per_atom": -11}, "measured": ["Measured at 293 K: a = 5.175 Å, b = 5.230 Å, c = 6.822 Å, α = 90.46°, β = 91.54° and γ = 117.51° (Kawahara et al., Acta Crystallographica C, 1995; COD 2004175). The relaxed volume is 1.1% smaller. In the measured cell, the relaxed fractional coordinates put every atom within 0.05 Å of its measured place.", "Measured: volume 10.91 Å³/atom (293 K, diffraction)."], "structure": {"cell": {"a": 5.148, "b": 5.196, "c": 6.806, "alpha": 90.42, "beta": 91.74, "gamma": 117.17}, "sites": [["Na", "1a", 0, 0, 0], ["Na", "2i", 0.3375, 0.7029, 0.713], ["Mg", "1b", 0, 0, 0.5], ["H", "1c", 0, 0.5, 0], ["P", "2i", 0.3384, 0.6451, 0.2568], ["O", "2i", 0.2114, 0.3177, 0.2887], ["O", "2i", 0.2146, 0.783, 0.4006], ["O", "2i", 0.2414, 0.6863, 0.0428], ["O", "2i", 0.3269, 0.2078, 0.7275]], "relaxed_in": "r²SCAN", "before_relaxation": {"source": "a measured one from the Crystallography Open Database", "space_group": "P-1", "cell": {"a": 5.175, "b": 5.23, "c": 6.822, "alpha": 90.46, "beta": 91.54, "gamma": 117.51}, "sites": [["Na", "1a", 0, 0, 0], ["Na", "2i", 0.3355, 0.7, 0.7086], ["Mg", "1b", 0, 0, 0.5], ["H", "1c", 0, 0.5, 0], ["P", "2i", 0.3396, 0.6469, 0.2562], ["O", "2i", 0.2125, 0.3226, 0.2919], ["O", "2i", 0.2127, 0.7854, 0.3943], ["O", "2i", 0.2487, 0.6834, 0.0415], ["O", "2i", 0.3277, 0.2039, 0.7247]]}}, "notes_on_the_results": {"notes": ["A learned potential took the relaxation's first steps, and DFT finished it. Its relaxation looked for no distortion of lower symmetry, except any that an order of spins or orbitals brings. A separate calculation of its harmonic phonons, in the same method, gave an imaginary mode. That may mean that the crystal would distort at 0 K. These values are for the structure as given.", "Through its 6 O, Na1 shares faces with 2 Na, edges with 2 Mg, and corners with 4 Na (Na–O–Na 95 to 100°) and 6 P. Through its 8 O, Na2 shares faces with 1 Na and 1 Mg, edges with 2 Na, 2 Mg and 3 P, and corners with 8 Na and 2 P. Through its 6 O, Mg shares faces with 2 Na, edges with 6 Na, and corners with 6 P. Through its 4 O, P shares edges with 3 Na, and corners with 5 Na and 3 Mg.", "The relaxed crystal is itself among the listed phases, one from the Materials Project, and the Materials Project or the COD lists a sample in its space group.", "No moments survive from a start with parallel spins.", "The band gap is direct, at Γ."]}, "run_times": {"relaxation_and_ground_state": ["r²SCAN single point, 2 runs (15 atoms): 8 s (75 k-points, spin-polarised) and 11 s (245 k-points) on 16 vCPUs (AMD EPYC).", "r²SCAN relaxation (15 atoms, 75 k-points, 5 steps): 7 s on 16 vCPUs (AMD EPYC).", "r²SCAN single point with band energies (15 atoms, 75 k-points, bands at 202 k-points): 9 s on 16 vCPUs (AMD EPYC).", "r²SCAN single point with band energies, 2 runs (15 atoms, 75 k-points): 12 s (bands at 22 k-points) and 12 s (bands at 15 k-points) on 4 vCPUs (AMD EPYC).", "Together these used 11 vCPU-minutes."]}}